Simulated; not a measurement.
{"formula": "Sr2ZrSnO6", "space_group": "Fm-3m", "property": "large polarons", "method": {"name": "r²SCAN, by Fröhlich's model and Feynman's solution of it, from the band masses, the Born charges and the vibrations at Γ", "program": "dft", "known_error": "In our tests on six simple semiconductors and halides, the electrons' coupling lay within 20% of the value that follows from measurements in five (listed by Devreese, arXiv:cond-mat/0004497) and was half of it in CuCl (whose measured phonon we took from memory), and holes, edges of d or f bands and compounds of Pb, Bi or Po weren't tested."}, "notes": ["Spin–orbit coupling is left out. Where an edge is made of the levels of Sn, other than s levels, it can change that carrier's mass severalfold, and the other values change with the mass.", "Masses are in electron masses, at the polar phonons' energy from each band edge, and α is the Fröhlich coupling. The model leaves out short-range forces, which can trap a carrier whatever its α.", "The remaining notes are on the crystal's structure and ground state.", "The gap in r²SCAN is typically 20 to 30% too narrow, by our tests."], "caution": "Some of these results are doubtful; see the notes after them.", "values": {"electron_frohlich_coupling": null, "electron_polaron_binding_meV": null, "electron_polaron_mass_m_e": null, "hole_frohlich_coupling": null, "hole_polaron_binding_meV": null, "hole_polaron_mass_m_e": null, "mean_longitudinal_polar_phonon_meV": null}, "structure": {"cell": {"a": 8.204}, "sites": [["Sr", "8c", 0.25, 0.25, 0.25], ["Zr", "4a", 0, 0, 0], ["Sn", "4b", 0.5, 0.5, 0.5], ["O", "24e", 0.2518, 0, 0]], "relaxed_in": "r²SCAN", "starting_structure": "a calculated one from the Materials Project"}, "ground_state": {"method": "r²SCAN", "program": "dft", "energy_above_hull_meV_per_atom": 33, "magnetic_order": "none"}, "notes_on_the_results": {"notes": ["A vibration at Γ is imaginary, at 162i cm⁻¹, so the crystal would distort. That vibration's kinetic energy is 100% O.", "ε∞ is 3.96. What follows is for the undistorted crystal, and leaves out any vibration that stays imaginary with the long wave's own field. By the others, 1/ε∞ − 1/ε₀, as a mean over directions, is 0.240. The longitudinal polar modes that screen most lie between 17 and 97 meV. One mean stands for them only roughly. Of all this, only ε∞ counts as a value.", "Electrons, at Γ: the conductivity mass is 0.39, and α uses ⟨√m⟩² = 0.39. Summed over the polar modes, α is 2.49, and with a mean phonon of 54 meV the length √(ħ/2mω) is 13.5 Å. The polaron is bound by 139 meV, and its mass is 0.64. None of these numbers for the electrons counts as a value, since the crystal would distort.", "Holes, at Γ: the conductivity mass is 1.8, and α uses ⟨√m⟩² = 1.8, over 3 bands. Summed over the polar modes, α is 5.28, and with a mean phonon of 54 meV the length √(ħ/2mω) is 6.3 Å. The polaron is bound by 309 meV, and its mass is 9.3. With the band's anisotropy, the coupling is taken to add to the polaron's mass as α = 5.52 would in a round band. The bands' mixing, which is left out, would make the polaron heavier. By direction and band, the masses run from about 0.86 to 12 or more, so one mass stands for them only roughly. The polaron's mass is unsure, since at so strong a coupling it rises steeply with any error in α, and the carrier may trap itself. None of these numbers for the holes counts as a value, since the crystal would distort.", "The remaining notes are on the crystal's structure and ground state.", "The crystal lies 33 meV per atom above another structure of this formula, one from Alexandria in space group P2_1/c."]}, "run_times": {"this_property": ["r²SCAN DFPT Γ-point phonons, permittivity and Born charges with their ground state (10 atoms, 4×4×4 k-mesh, further k-points of its own for the field's response): 52 s on 4 vCPUs (Intel Xeon).", "r²SCAN single point with band energies (10 atoms, 4×4×4 k-mesh, bands at 49 k-points): 9 s on 4 vCPUs (Intel Xeon).", "Together these used 4.1 vCPU-minutes."]}}